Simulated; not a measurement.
{"formula": "LaInTeO6", "space_group": "P312", "property": "electric field gradients and quadrupole couplings", "method": {"name": "r²SCAN", "program": "dft", "known_error": "In our tests on 74 crystals, 83 quadrupole couplings of various elements lay typically 10% from the measured ones, and within 25% four times in five, though small ones can be far off."}, "notes": ["The gradients are for atoms at rest. Vzz is the tensor's principal value of largest size. A coupling is the size of eQVzz/h, for the isotope's tabulated quadrupole moment Q (Stone, IAEA, INDC(NDS)-0833, 2021).", "Spin–orbit coupling is left out, which can move the gradients at and beside In and Te. In our tests it moved some heavy elements' by next to nothing, and Bi's in Bi₂Se₃ by over half.", "The remaining notes are on the crystal's structure and ground state.", "The gap in r²SCAN is typically 20 to 30% too narrow, by our tests."], "values": {"sites": {"La": {"Vzz_1e21_V_per_m2": -6.83, "asymmetry": 0.0, "isotope": "139La", "quadrupole_coupling_size_MHz": 34.0, "highest_NQR_line_MHz": 7.29}, "In": {"Vzz_1e21_V_per_m2": 6.82, "asymmetry": 0.0, "Vzz_axis": "along c", "isotope": "115In", "quadrupole_coupling_size_MHz": 127, "highest_NQR_line_MHz": 21.2}, "Te": {"Vzz_1e21_V_per_m2": 1.87, "asymmetry": 0.0}, "O": {"Vzz_1e21_V_per_m2": 10.2, "asymmetry": 0.62, "isotope": "17O", "quadrupole_coupling_size_MHz": 6.29, "highest_NQR_line_MHz": 1.77}}}, "structure": {"cell": {"a": 5.402, "c": 5.137}, "sites": [["La", "1a", 0, 0, 0], ["In", "1d", "1/3", "2/3", 0.5], ["Te", "1f", "2/3", "1/3", 0.5], ["O", "6l", 0.38, 0.0317, 0.7144]], "relaxed_in": "r²SCAN", "starting_structure": "a calculated one from the Alexandria database"}, "ground_state": {"method": "r²SCAN", "program": "dft", "energy_above_hull_meV_per_atom": 13, "magnetic_order": "none"}, "notes_on_the_results": {"notes": ["By Löwdin's projections, In's p orbital along the axis of Vzz holds 0.38 electrons, and the two across it 0.41 each on average. These counts move charge from anions to cations, so they compare only between sites with like neighbours, and to about 0.03 electron. In our tests an imbalance of under 0.2 electron followed the gradient poorly."]}, "run_times": {"this_property": ["r²SCAN single point with electric field gradients (9 atoms, 392 k-points): 11 s on 4 vCPUs (AMD EPYC).", "r²SCAN single point (9 atoms, 392 k-points): 21 s on 4 vCPUs (AMD EPYC).", "Together these used 2.1 vCPU-minutes."]}}